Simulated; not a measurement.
{"formula": "Zn(H2PO4)2·2H2O", "space_group": "P2_1/c", "property": "quasiparticle band gap", "method": {"name": "G₀W₀ from r²SCAN with the DFT code's correction for the incomplete basis and the self-energy's off-diagonal terms, without phonons or spin–orbit coupling, but for the values that name the coupling", "program": "The DFT code, with the basis correction and the off-diagonal terms from", "known_error": "In our tests on 8 compounds of Zn, G₀W₀ from r²SCAN with the basis correction and the self-energy's diagonal alone missed 4 measured band gaps by 0.3 eV on average (by 11% in the median) and by 0.6 at worst, and was too wide in 3 and too narrow in 1. It lay from 0.13 eV below to 1.20 eV above the 4 measured optical gaps, which excitons can lower, and differed from them by 18% in the median. Spin–orbit coupling was included in those tests. This record also has the off-diagonal terms, which usually narrow the gaps of Zn's oxides. With them and with spin–orbit coupling, in 3 compounds of Zn, G₀W₀ from r²SCAN missed 3 measured band gaps by 0.2 eV on average (by 9% in the median) and by 0.3 at worst, and was too wide in 2 and too narrow in 1."}, "notes": ["For the gap with spin–orbit coupling, each band edge is moved as the coupling moves it in r²SCAN.", "Excitons absorb light below this gap: by some tens of meV in a covalent semiconductor, by up to several tenths of an eV in an oxide, and by 1 to 4 eV where molecular ions or separate groups, such as NO₂⁻ or VO₄³⁻, hold them.", "Coordinates of k are in the reciprocal axes of the conventional cell."], "caution": "Some of these results are doubtful; see the notes after them.", "structure": {"cell": {"a": 5.217, "b": 9.894, "c": 8.601, "beta": 124.42}, "sites": [["Zn", "2a", 0, 0, 0], ["H", "4e", 0.1207, 0.222, 0.5105], ["H", "4e", 0.4063, 0.576, 0.3351], ["H", "4e", 0.4186, 0.0481, 0.7295], ["H", "4e", 0.4605, 0.6103, 0.0996], ["P", "4e", 0.0978, 0.7157, 0.838], ["O", "4e", 0.0159, 0.1678, 0.8581], ["O", "4e", 0.1348, 0.6323, 0.3631], ["O", "4e", 0.1405, 0.1668, 0.6161], ["O", "4e", 0.4145, 0.6426, 0.9764], ["O", "4e", 0.4685, 0.0363, 0.2083]], "relaxed_in": "r²SCAN+rVV10", "starting_structure": "a calculated one from the Materials Project"}, "values": {"band_gap_eV": 8.77, "gap_type": "indirect, but nearly direct", "valence_top_at": "zone-boundary point k = (0, 0.5, 0.5)", "conduction_bottom_at": "Γ", "least_direct_gap_eV": 8.82, "least_direct_gap_at": "Γ", "numerical_error_eV": 0.25, "quasiparticle_weight_at_valence_top": 0.82, "quasiparticle_weight_at_conduction_bottom": 0.87, "gap_between_the_same_states_in_r²SCAN_eV": 5.71, "gap_between_the_same_states_with_bare_exchange_eV": 16.3, "band_gap_with_spin_orbit_eV": 8.77, "least_direct_gap_with_spin_orbit_eV": 8.81}, "ground_state": {"method": "r²SCAN+rVV10", "program": "dft", "energy_above_hull_meV_per_atom": 0, "band_gap_eV": 5.63, "magnetic_order": "none"}, "notes_on_the_results": {"notes": ["G₀W₀ starts from r²SCAN without rVV10, whose gap on this structure is 5.71 eV.", "Other k-points, in another valley or along a flat band, lie so near an edge in energy that whether the gap is direct is too close to tell. Taken at face value, the valence band is 0.02 eV lower at a point near k = (0.25, 0.5, −0.67) than at the zone-boundary point k = (0, 0.5, 0.5).", "On 20 k-points, with the screening and the empty bands cut off at 100 eV, G₀W₀'s gap is an unconverged 8.28 eV between the two states that form the edges with the basis correction, but before the bands mix. Extrapolating the mesh, from 8 and 20 points, changes that by −0.01 eV. The DFT code's own correction for the incomplete basis, taken from two further runs on that finer mesh, one without it and one with it and with the program's own choice of bands and screening cutoff, changes it by +0.62 eV. The self-energy's off-diagonal terms, which let the bands mix, are from one more run on that mesh, and change the gap by −0.11 eV. The numerical error is about ±0.25 eV, mostly from the basis. The basis's share of that error isn't measured for this crystal, but is taken as 40% of the correction, and at least 0.25 eV. That of the mixing isn't estimated, and is left out.", "Leaving out phonons usually makes so wide a gap wider than the real one, but G₀W₀ itself can fall short here, and the two errors then partly cancel: against measured gaps with the phonons' narrowing removed, G₀W₀ from r²SCAN (with an extrapolated basis) was 0.3 eV too narrow in MgO and 0.9 in LiF.", "Where r²SCAN mixes Zn's filled 3d levels into the valence top, the off-diagonal terms can undo part of that and raise the top, though no second code has checked by how much.", "The weights Z, the gaps between the same states and any remark on the bands' order are for the states before they mix.", "The compact d levels of Zn converge very slowly with the basis in GW, so where they form a band edge, the gap rests on the DFT code's correction for that basis, and may be off by a few tenths of an eV. Its accuracy isn't established for Zn, where the error may be larger.", "Spin–orbit coupling changes r²SCAN's gap by under 0.02 eV.", "The quasiparticle equation is linearised, but for the off-diagonal terms' effect, which is the difference between its roots with and without them. The weights Z are from the runs without the basis correction.", "The DFT code gives the quasiparticle levels and their correction for the basis, and our own scripts extrapolate them in k-points and interpolate them onto a denser mesh of k-points.", "The remaining notes are on the crystal's structure and ground state.", "Learned potentials relaxed some other structures of this formula and put them higher, and DFT didn't calculate them, so one may still be lower."]}, "run_times": {"this_property": ["G₀W₀@r²SCAN quasiparticle energies with their ground state, 2 runs (42 atoms, 922 bands, 100 eV screening cutoff): 22 s (8 k-points) and 99 s (20 k-points) on 16 vCPUs (Intel Xeon).", "r²SCAN+rVV10 single point with band energies (42 atoms, 36 k-points, bands at 10 k-points): 7 s on 16 vCPUs (Intel Xeon).", "G₀W₀@r²SCAN quasiparticle energies without the basis correction, with their ground state (42 atoms, 20 k-points, 922 bands, 100 eV screening cutoff): 6.7 min on 4 vCPUs (Intel Xeon).", "G₀W₀@r²SCAN quasiparticle energies with the basis correction, with their ground state (42 atoms, 20 k-points, 555 bands, 100 eV screening cutoff): 6.1 min on 4 vCPUs (Intel Xeon).", "G₀W₀@r²SCAN quasiparticle energies with the basis correction and off-diagonal terms, with their ground state (42 atoms, 20 k-points, 555 bands, 100 eV screening cutoff): 3.5 min on 4 vCPUs (Intel Xeon).", "r²SCAN single point, 2 runs (42 atoms): 8 s (36 k-points) and 12 s (108 k-points) on 16 vCPUs (AMD EPYC).", "r²SCAN single point with band energies, 2 runs (42 atoms, 36 k-points): 9 s (bands at 10 k-points) and 19 s (bands at 77 k-points) on 16 vCPUs (AMD EPYC).", "r²SCAN+SOC single point with band energies (42 atoms, 36 k-points, with a search for the band edges over many further k-points): 30 s on 16 vCPUs (Intel Xeon).", "Together these used 2.0 vCPU-hours."]}}